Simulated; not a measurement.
{"formula": "SrMgI4", "space_group": "P2/m", "property": "refractive index and optical absorption", "method": {"name": "r²SCAN with spin–orbit coupling, by independent particles, with the shift that would give HSE06's gap without the coupling, and without excitons, local fields or phonons", "program": "dft", "known_error": "In our tests it missed 15 measured gaps of compounds of Tl, Pb or Bi by 0.4 eV on average, mostly too low, and eight refractive indices were 4% too high."}, "notes": ["Each transition is smeared by 0.1 eV, which limits how well an onset is placed.", "Local fields would lower the index and the absorption most for light polarised perpendicular to its layers. In our tests on four layered semiconductors, that index less the one within the layers was 0.2 to 0.6 too high, so a large birefringence may be half the real one, and a small one many times too small or of the wrong sign.", "The onsets share the error of HSE06's gap. In our tests on 150 semiconductors to which it gave 1 to 4 eV, HSE06 missed the measured gap by 0.3 eV on average, and was up to about 1 eV too narrow in ionic ones.", "The remaining notes are on the crystal's structure and ground state.", "The gap of a halide in r²SCAN+rVV10 is typically 25 to 35% too narrow, by our tests.", "With spin–orbit coupling a gap in r²SCAN+rVV10 is usually too narrow, so it needn't be nearer the real one than the gap without."], "structure": {"cell": {"a": 6.925, "b": 4.386, "c": 7.836, "beta": 88.97}, "sites": [["Sr", "1a", 0, 0, 0], ["Mg", "1f", 0, 0.5, 0.5], ["I", "2m", 0.2406, 0, 0.6407], ["I", "2n", 0.2608, 0.5, 0.1951]], "relaxed_in": "r²SCAN+rVV10", "starting_structure": "a calculated one, made by putting other elements into a structure from the Materials Project or the Crystallography Open Database and relaxing it with the learned potential PET-OMat"}, "values": {"refractive_index_at_long_wavelengths": 1.97, "electronic_permittivity": 3.89, "refractive_index_at_589_nm": 2.03, "refractive_index_at_589_nm_by_polarisation": {"nearly perpendicular to the bc plane": 2.01, "along b": 2.04, "at 9° from c": 2.05}, "birefringence_at_long_wavelengths": 0.038, "birefringence_at_589_nm": 0.045, "abbe_number": 22, "onset_of_direct_absorption_at_1_per_μm_eV": 3.91, "onset_above_band_gap_eV": 0.21, "onset_of_direct_absorption_at_10_per_μm_eV": 4.82, "direct_absorption_at_589_nm_per_μm": 0, "efficiency_of_an_ideal_solar_cell_0.5_μm_thick_by_direct_absorption_percent": 0.2}, "ground_state": {"method": "r²SCAN+rVV10", "program": "dft", "energy_above_hull_meV_per_atom": 40, "magnetic_order": "none"}, "notes_on_the_results": {"notes": ["Every transition is moved up by 0.35 eV, which without the coupling would make the least direct gap 3.97 eV, as in HSE06. The coupling narrows r²SCAN's least direct gap by 0.27 eV, to 3.35 eV, which the shift makes 3.70 eV. It narrows r²SCAN's band gap by 0.27 eV, and the same change turns the 3.97 eV in HSE06 into 3.70 eV.", "Some polarisation reaches 1 per μm at 3.78 eV, and at 4.18 eV all of them do, a spread of 0.40 eV. The first polarisation lies at 12° from a and the last along b, 90° apart.", "Up to 11 eV, the mean ε₂, smoothed by 0.1 eV, has a peak of 7.6 at 7.3 eV.", "Without the coupling, by the same functional and shift, absorption would reach 1 per μm at 4.22 eV, which is 0.25 eV above its band gap of 3.97 eV; the spread between polarisations would be 0.56 eV; the index at 589 nm would be 2.03; the Abbe number would be 22.7; a film's efficiency would be 0.0%."]}, "run_times": {"this_property": ["r²SCAN single point, 2 runs (6 atoms): 8 s (48 k-points) and 11 s (168 k-points) on 4 vCPUs (Intel Xeon).", "r²SCAN single point with band energies, 2 runs (6 atoms, 48 k-points): 7 s (bands at 11 k-points) and 16 s (bands at 94 k-points) on 4 vCPUs (Intel Xeon).", "HSE06 single point with band energies (6 atoms, 45 k-points, bands at 6 k-points): 13 s on 16 vCPUs (Intel Xeon).", "r²SCAN+SOC single point with band energies (6 atoms, 48 k-points, with a search for the band edges over many further k-points): 11 s on 16 vCPUs (Intel Xeon).", "r²SCAN+SOC single point with independent-particle optics (6 atoms, 72 k-points, 1,944-point k-mesh for the optics, 180 bands): 5.9 min on 16 vCPUs (Intel Xeon).", "r²SCAN single point with independent-particle optics (6 atoms, 72 k-points, 1,944-point k-mesh for the optics, 90 bands): 44 s on 16 vCPUs (AMD EPYC).", "r²SCAN single point with independent-particle optics (6 atoms, 72 k-points, 90 bands, k·p interpolation between the k-points): 65 s on 4 vCPUs (Intel Xeon).", "Together these used 2.0 vCPU-hours."]}}